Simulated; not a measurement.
{"formula": "Sn2O3", "space_group": "R-3", "property": "point defect", "of": {"defect": "Cl on O's site"}, "method": {"name": "r²SCAN+rVV10 supercell at one k-point, searched from several starting structures in PBEsol, corrected for its size, and set against HSE06's band edges", "program": "VASP 6.6.1, with our DFT code for the band edges and the permittivity, and pydefect 0.10.1 for the correction", "known_error": "Twenty donors' levels were 0.15 eV from measured ones on average, but the seven deeper than 0.1 eV were 0.4 off and the worst 1.4; formation energies were 0.5 eV off for Schottky and Frenkel pairs, nearly all in halides, and a like calculation of neutral oxygen vacancies was 0.8 eV off."}, "notes": ["Charges from +1 to −3 were calculated, in a supercell of 60 atoms whose images lie 10.6 Å apart. There, at one mean-value k-point, away from Γ, VASP relaxed 21 defect structures with PBEsol, and then, with r²SCAN+rVV10, the best at each charge that the defect held. A relaxation stops, often at its first step in the second functional, once it is predicted to gain under 4 meV more in the first or 8 meV in the second, and that gain is counted. One that runs out of steps may have up to 50 meV left. The size correction (after Kumagai and Oba) uses a static permittivity of 7.6 to 10.1 by axis.", "A charge more negative than −1 would be unusual for this defect, and isn't counted. Its last electrons may be trapped on the host's atoms beside it. Whether a charge more negative than −1 is stable isn't known, since that turns on an energy that this method can't give.", "The remaining notes are on the crystal's structure and ground state.", "The gap in r²SCAN+rVV10 is typically 20 to 30% too narrow, by our tests."], "caution": "Some of these results are doubtful; see the notes after them.", "structure": {"cell": {"a": 5.314, "c": 20.602}, "sites": [["Sn", "6c", 0, 0, 0.1072], ["Sn", "6c", 0, 0, 0.3331], ["O", "18f", 0.0009, 0.3472, 0.0541]], "relaxed_in": "r²SCAN+rVV10", "starting_structure": "a calculated one from the Open Quantum Materials Database"}, "values": {"host_band_gap_eV": 3.21, "stable_charges": [1, -1], "further_charges_may_be_stable": true, "transition_levels": [{"charges": "+1/-1", "above_valence_band_eV": 1.52, "below_conduction_band_eV": 1.69}], "formation_energy_with_fermi_level_at_valence_band_top_eV": {"+1": -0.04, "-1": 3.0}, "formation_energy_with_fermi_level_in_mid_gap_eV": 1.39, "growth_for_these_energies": {"favours_the_defect": "most", "chemical_potentials_from_elements_at_0_K_eV": {"Cl": -1.83, "O": -2.93}, "in_equilibrium_with": ["the phases into which the crystal would decompose, in its place", "solid SnO₂ from the Materials Project", "solid SnCl₂ from the Materials Project"]}}, "ground_state": {"method": "r²SCAN+rVV10", "program": "our DFT code", "energy_above_hull_meV_per_atom": 85, "magnetic_order": "none"}, "notes_on_the_results": {"notes": ["Aligned by the mean electrostatic potential, HSE06's valence-band top lies 0.26 eV below r²SCAN+rVV10's, and its conduction-band bottom 0.31 eV above r²SCAN+rVV10's, whose gap is 2.64 eV with the supercell's settings. These values leave out spin–orbit coupling, which hardly changes the ground state's gap. Unless it is said below, a deep level stays put while those edges move, so its depth changes by that edge's shift.", "The level (+1/−1) is where those two charges cross, but the charge 0 may be stable between them, since the search for a trapped hole found only one that has at most a quarter of its orbital on any one atom, and whose depth this method can't give. Such a carrier can still be a small polaron that one atom shares with its neighbours. By r²SCAN or r²SCAN+rVV10, with the self-interaction taken out, most that we examined had over two thirds of their orbital on seven atoms. The charge of +1 may not be stable at all, since the state at a charge of 0 may lie lower.", "At a charge of +1, it has 3 Sn at 2.59 to 2.79 Å and 4 O at 3.10 to 3.14 Å, where O had 3 Sn at 2.06 to 2.14 Å and 4 O at 3.01 Å, and lies 0.7 Å off the site, and one Sn atom has moved 0.9 Å away from the defect's site. At a charge of −1, it has 2 Sn at 2.56 to 2.93 Å and 1 O at 3.08 Å, where O had 3 Sn at 2.06 to 2.14 Å and 1 O at 3.00 Å (of which 2 Sn are now 3.26 to 3.63 Å away), and lies 1.8 Å off the site, and one Sn atom has moved 0.9 Å away from the defect's site. At a charge of −2, with one unpaired electron and 42% of the atoms' spin on two Sn, it has 2 Sn at 2.57 to 2.94 Å and 1 O at 3.13 Å, where O had 3 Sn at 2.06 to 2.14 Å and 1 O at 3.00 Å (of which 2 Sn are now 3.24 to 3.67 Å away), and lies 1.8 Å off the site, and one Sn atom has moved 0.9 Å away from the defect's site. At a charge of −3, it has 2 Sn at 2.60 to 2.94 Å and 1 O at 3.11 Å, where O had 3 Sn at 2.06 to 2.14 Å (of which 2 Sn are now 3.25 to 3.65 Å away), and lies 1.9 Å off the site, and one Sn atom has moved 1.0 Å away from the defect's site.", "These energies put the crystal 85 meV per atom above its competing phases of other formulas, so it is taken as level with them, which narrows the chemical potentials' range or fixes them.", "The following capture's numbers are only for information, and aren't settled, since the energy of one of its two charges isn't. At a charge of −2 the defect can capture a hole from the valence-band top, which frees 3.02 eV. The atoms then move, by 2.1 amu^½ Å in mass-weighted distance, and give 0.50 eV to phonons, so the emission peaks at 2.52 eV. Of that relaxation, 0.20 eV is the correction for the cell's size, mostly for the ions' polarisation beyond it. The motion and its forces are only those within the cell. By the forces that set off that motion, the phonons' mean energy is 59 meV, and so the Huang–Rhys factor is 8.6. That makes the band 0.40 eV wide at half its height in the cold, and 0.45 eV at 300 K. The two states' parabolas cross 3.2 eV up, which is the classical barrier to capture without light. Any error in HSE06's gap passes into these energies.", "These further numbers aren't settled. A state at a charge of 0 isn't counted, since a carrier might trap itself more deeply. If it is counted, then by r²SCAN+rVV10's own states, at +1, 0, −1, −2 and −3, the metastable (0/−1) lies 1.14 eV above the valence-band top. At a charge of 0 the search for a trapped hole found one that is bound by 1.44 eV, but only 20% of it lies on its leading atom. The distortion that traps the hole costs 0.90 eV, so that its light would peak at 0.87 eV.", "These numbers aren't settled, and are only for information. With the Fermi level at the valence-band top, the formation energy came out at 6.02 eV at a charge of −2 and 9.10 eV at −3. Counted from the valence-band top, the runs put the level (−1/−2) at 3.02 eV and the level (−2/−3) at 3.08 eV.", "Cl₂ and O₂ are taken as no richer than at 1000 K and 1 bar, and all else is at 0 K. With the Fermi level less than 0.04 eV above the valence-band top, or less than 0.21 eV below the conduction-band bottom, its energy is below zero, so it would form until it had pushed the Fermi level back. No growth is in equilibrium with so unstable a crystal. Its own atoms' chemical potentials are on average 0.08 eV higher than those that are used, and one element's may be many times that, which would shift the formation energies, but not the levels.", "Only the nearest neighbours are listed, so longer bonds may be left out. HSE06 often makes so wide a gap too narrow, by a few tenths of an eV or, in the widest, by over 2 eV, so levels may lie further from one edge or both than is given, and one just inside the true gap may be missed. The edges' error also passes into the formation energies of charged states, and of those with a shallow or localised carrier.", "The remaining notes are on the crystal's structure and ground state.", "Only estimates put some other structures of this formula higher, so one may still be lower. They rest partly on a stored DFT result in our DFT code's r²SCAN, shifted by a fit to the scale of our DFT code's r²SCAN+rVV10, and partly on a structure that a learned potential relaxed, and DFT didn't."]}, "run_times": {"this_property": ["Our DFT code, r²SCAN single point, 2 runs (10 atoms): 5 s (81 k-points) and 8 s (245 k-points) on 4 vCPUs (Intel Xeon).", "Our DFT code, r²SCAN single point with band energies, 4 runs (10 atoms): from 4 s (128 k-points, bands at 4 k-points) to 9 s (81 k-points, bands at 69 k-points) on 4 vCPUs, summing to 27 s.", "Our DFT code, HSE06 single point with band energies (10 atoms, 81 k-points, bands at 3 k-points): 69 s on 16 vCPUs (AMD EPYC).", "Our DFT code, r²SCAN DFPT Γ-point phonons, permittivity and Born charges with their ground state (10 atoms, 81 k-points, further k-points of its own for the field's response): 35 s on 4 vCPUs (Intel Xeon 6975P-C).", "pydefect, finite-size charge corrections, 35 runs: 2 to 3 s each on 4 vCPUs, summing to 85 s.", "Its runs, timed or not, include those on the perfect crystal, and any on an element, but not those behind its hull of competing phases."]}}